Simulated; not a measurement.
{"material": "amorphous Hf₅₆Lu₄₄ oxide", "family": "amorphous high-κ oxides", "design": {"base": "Hf", "second": "Lu", "second_percent": 44, "third": null, "third_percent": 0, "fourth": null, "fourth_percent": 0, "nitrogen": 0}, "nominal_atomic_percent": {"Hf": 20.14, "Lu": 15.83, "O": 64.03}, "method": "One cell of this glass, which learned potentials quenched from the melt and DFT then relaxed. One cell's values scatter about the glass's. Springs kept the hot anions from pairing. So fast a quench leaves more disorder than a real glass has, and the composition may really crystallise or unmix. VASP then calculated the cells in r²SCAN+rVV10 at one k-point, without spin. A cell counts as relaxed if no force is over 0.15 eV/Å. A learned potential proposes how the ions follow a strain or a field, and directions in which it slides are pinned. That can leave one cell's modulus a fifth too high. The moduli are Voigt's averages, an upper bound. Neighbours are counted within 1.32 times the cation's usual distance to its three nearest anions, and their means are over the cations. The mean bond length averages each kind of bond's median. The formation energy is from the elements' crystals and molecules, whose runs had their own cutoff and k-meshes, with no correction. The electrons' responses are plain r²SCAN's. The spectrum is of independent electrons on a finer mesh, with the empty bands raised by HSE06's shift. Tauc's line is fitted where α is 30,000 to 200,000 per cm, and no gap is given where it ends well below the cells' lowest transitions. The index is at 633 nm, from ε∞ in a finite field, with that spectrum's dispersion.", "check_against_measurements": {"summary": "Against measurements on dense films and bulk glasses of oxides and oxynitrides, this method's mean error, and its root-mean-square error in a change, were: density 1% low and 5% (45 cases); Young's modulus 18% low and 21% (29 cases); index 1% high and 3% (34 cases); dielectric constant κ 3% low and 37% (76 cases); Tauc gap 13% low and 23% (31 cases, and 1 with no value). Over amorphous materials of all sorts, they were 1% high and 2% for 50 bond lengths, and 1% high and 13% for 53 coordination numbers. No formation energy or thermal conductivity was compared.", "properties": {"density": {"bar": "met", "least_change_taken_as_resolved": "12%"}, "Young's modulus": {"bar": "missed, with an error in a change of 21% (23% among films), against a bar of 11% and 64% for predicting no change", "least_change_taken_as_resolved": "26%"}, "refractive index": {"bar": "missed, with an error in a change of 4.1% among films, against a bar of 3.5% and 19% for predicting no change", "least_change_taken_as_resolved": "7%"}, "dielectric constant κ": {"bar": "missed, with an error in a change of 37% (45% among films), against a bar of 15% and 90% for predicting no change", "least_change_taken_as_resolved": "57%"}, "Tauc gap": {"bar": "missed, with an error in a change of 23%, against a bar of 9% and 39% for predicting no change", "least_change_taken_as_resolved": "26%"}, "mean bond length": {"bar": "missed, with an error in a change of 2.7% among films, against a bar of 2% and 22% for predicting no change", "least_change_taken_as_resolved": "4%"}, "mean coordination number": {"bar": "missed, with an error in a change of 13% (15% among films), against a bar of 10% and 69% for predicting no change", "least_change_taken_as_resolved": "17%"}}}, "atoms_in_the_cell": {"Hf": 21, "Lu": 16, "O": 66}, "density_g_per_cm3": 9.552, "youngs_modulus_gpa": 155.351, "mean_coordination": 6.27, "mean_bond_length_angstrom": 2.159, "formation_energy_ev_per_atom": -3.763, "static_dielectric_constant": 18.207, "refractive_index": 2.063, "tauc_gap_ev": 5.352, "bulk_modulus_gpa": 141.265, "shear_modulus_gpa": 58.992, "electronic_dielectric_constant": 4.134, "hse06_gap_between_levels_at_gamma_ev": 5.046, "failures": [], "structure_from_the_learned_potential": {"cubic_cell_side_angstrom": 11.095, "positions_angstrom": {"Hf": [[10.167, 6.962, 8.36], [2.54, 3.7, 1.997], [1.228, 10.058, 7.615], [4.067, 0.844, 2.731], [4.621, 2.769, 10.476], [6.714, 8.865, 2.969], [3.176, 7.596, 6.624], [4.248, 10.404, 9.323], [1.542, 4.656, 6.131], [9.344, 9.724, 6.263], [7.924, 5.853, 3.358], [8.071, 4.072, 6.642], [2.108, 1.935, 7.884], [1.43, 0.923, 11.065], [1.954, 7.202, 9.762], [10.571, 7.103, 4.934], [6.797, 0.168, 0.633], [1.927, 9.554, 4.248], [6.552, 3.133, 2.111], [10.899, 1.636, 4.923], [1.026, 6.37, 2.469]], "Lu": [[7.196, 7.256, 6.231], [7.106, 0.968, 8.338], [9.571, 6.731, 0.693], [4.9, 10.456, 6.151], [4.466, 6.33, 3.888], [4.788, 5.055, 7.393], [7.316, 4.757, 9.646], [5.058, 5.97, 0.721], [3.939, 9.092, 1.11], [10.162, 10.72, 2.619], [9.859, 3.136, 1.459], [10.6, 3.946, 9.419], [10.092, 9.992, 9.964], [4.664, 2.56, 5.295], [7.533, 0.91, 4.991], [7.047, 8.552, 9.529]], "O": [[5.91, 1.255, 6.477], [6.449, 6.634, 10.313], [1.023, 3.188, 4.93], [7.886, 1.84, 1.083], [2.935, 10.164, 2.647], [3.375, 5.594, 5.719], [0.558, 8.262, 3.444], [3.234, 3.268, 6.815], [6.434, 9.901, 4.695], [6.174, 4.019, 5.851], [3.487, 0.377, 7.784], [6.862, 5.647, 7.626], [5.232, 1.708, 1.151], [6.173, 4.007, 0.267], [8.295, 3.976, 2.737], [5.484, 10.44, 2.127], [10.255, 1.718, 2.96], [0.646, 7.23, 0.703], [3.845, 3.025, 3.336], [5.533, 0.959, 9.843], [7.86, 7.31, 1.957], [0.481, 8.466, 8.974], [3.2, 7.899, 4.529], [9.228, 5.178, 8.224], [3.029, 10.61, 10.941], [3.578, 4.21, 0.416], [0.964, 0.821, 6.571], [5.305, 3.797, 8.967], [5.063, 7.464, 6.724], [6.501, 7.094, 4.257], [5.965, 5.073, 2.685], [3.448, 7.307, 11.046], [0.987, 5.805, 4.482], [5.593, 9.536, 10.796], [8.685, 5.68, 5.352], [3.859, 0.585, 4.688], [9.18, 4.748, 11.027], [7.997, 10.676, 10.065], [8.861, 8.25, 4.868], [9.997, 6.281, 2.93], [2.434, 1.676, 1.613], [11.066, 10.744, 0.647], [0.773, 3.511, 7.752], [0.243, 8.851, 6.013], [8.047, 10.152, 1.947], [1.088, 0.28, 9.175], [9.429, 11.016, 4.707], [5.777, 9.776, 8.131], [2.911, 8.828, 8.557], [0.156, 6.293, 6.753], [0.655, 4.411, 1.876], [2.815, 6.201, 8.176], [0.759, 0.038, 3.987], [8.011, 2.926, 8.369], [5.135, 7.718, 2.203], [8.601, 8.141, 7.578], [10.282, 10.369, 7.896], [0.345, 5.889, 9.58], [9.033, 2.522, 5.64], [0.019, 2.428, 10.88], [9.179, 7.983, 10.117], [7.913, 10.899, 6.833], [2.968, 5.729, 2.457], [2.756, 2.205, 9.818], [6.133, 1.842, 3.64], [2.721, 9.608, 6.174]]}}, "structure_relaxed_by_dft": {"cubic_cell_side_angstrom": 10.975, "positions_angstrom": {"Hf": [[10.127, 7.072, 8.156], [2.532, 3.604, 2.119], [1.181, 10.079, 7.502], [4.176, 0.782, 2.773], [4.587, 2.689, 10.395], [6.771, 8.68, 3.06], [2.695, 7.487, 6.655], [4.175, 10.155, 9.228], [1.566, 4.495, 5.899], [9.129, 9.797, 6.102], [7.88, 5.695, 3.343], [8.202, 4.324, 6.512], [2.011, 1.954, 7.938], [1.4, 0.891, 0.087], [1.851, 7.135, 9.797], [10.409, 7.145, 4.802], [6.794, 0.119, 0.679], [1.892, 9.379, 4.194], [6.377, 3.062, 2.184], [10.929, 1.693, 4.757], [1.047, 6.267, 2.443]], "Lu": [[6.622, 7.619, 6.311], [7.062, 1.202, 8.33], [9.465, 6.652, 0.618], [4.81, 10.53, 6.14], [4.445, 6.317, 4.037], [4.553, 5.033, 7.466], [7.207, 4.746, 9.516], [5.012, 5.862, 0.846], [3.963, 8.955, 1.147], [10.024, 10.405, 2.705], [9.708, 3.049, 1.404], [10.344, 3.885, 9.218], [9.995, 10.022, 9.846], [4.549, 2.74, 5.26], [7.55, 1.545, 5.146], [6.985, 8.46, 9.453]], "O": [[5.738, 1.451, 6.558], [6.303, 6.565, 10.168], [1.457, 3.055, 4.536], [7.823, 1.802, 1.044], [3.015, 9.994, 2.723], [3.51, 4.902, 5.428], [0.449, 8.236, 3.271], [3.26, 3.154, 7.011], [6.09, 9.35, 4.874], [6.623, 3.68, 5.466], [3.271, 0.273, 7.792], [6.669, 5.624, 7.375], [5.221, 1.567, 1.08], [6.127, 3.932, 0.31], [8.183, 3.772, 2.828], [5.536, 10.24, 2.189], [10.364, 1.653, 2.808], [0.701, 7.161, 0.658], [4.214, 2.979, 3.105], [5.381, 0.876, 9.624], [7.673, 7.095, 1.877], [0.463, 8.491, 8.933], [2.642, 7.469, 4.584], [9.096, 5.375, 8.115], [2.941, 10.391, 10.803], [3.538, 4.106, 0.491], [0.966, 0.901, 6.495], [5.39, 3.627, 8.849], [4.571, 7.046, 6.358], [6.574, 6.883, 4.353], [5.903, 5.004, 2.747], [3.43, 7.188, 0.018], [0.741, 5.602, 4.394], [5.553, 9.434, 10.692], [8.873, 5.797, 5.251], [3.77, 0.772, 4.709], [9.024, 4.681, 10.883], [7.88, 10.627, 9.895], [8.812, 8.511, 4.397], [9.872, 6.232, 2.782], [2.466, 1.591, 1.707], [10.951, 10.568, 0.733], [0.684, 3.509, 7.509], [0.156, 8.852, 5.942], [8.03, 9.913, 1.858], [0.96, 0.301, 9.147], [9.24, 0.258, 4.672], [5.598, 9.254, 7.918], [2.8, 8.66, 8.452], [0.573, 6.481, 6.673], [0.674, 4.363, 1.786], [2.785, 6.05, 8.204], [0.722, 10.911, 4.044], [8.231, 3.027, 8.279], [5.085, 7.615, 2.348], [8.51, 8.105, 7.282], [10.093, 10.377, 7.737], [0.265, 5.873, 9.442], [9.344, 2.828, 5.596], [10.947, 2.362, 10.682], [9.085, 7.959, 9.922], [7.662, 10.93, 6.734], [2.972, 5.612, 2.538], [2.694, 2.175, 9.835], [6.171, 1.516, 3.56], [2.708, 9.496, 6.074]]}}, "run_times": ["melt and quench on the learned potential PET-MAD-S 1.6 (with VASP's single points, to correct its pressure), 6 runs (100 to 103 atoms): 9,512 to 12,890 s each on 4 vCPUs (AMD EPYC).", "r²SCAN+rVV10 relaxation in VASP, 6 runs (100 to 103 atoms): 1,650 to 9,046 s each on 16 vCPUs (AMD EPYC, Intel Xeon).", "r²SCAN response to a field in VASP, 4 runs (100 to 103 atoms): 1,679 to 4,085 s each on 16 vCPUs (AMD EPYC, Intel Xeon).", "r²SCAN+rVV10 force constants in VASP, 4 runs (100 to 103 atoms): 1,022 to 2,123 s each on 16 vCPUs (AMD EPYC).", "r²SCAN+rVV10 elastic constants in VASP, 6 runs (100 to 103 atoms): 1,650 to 4,106 s each on 16 vCPUs (AMD EPYC, Intel Xeon).", "HSE06 levels in VASP, 4 runs (100 to 103 atoms): 619 to 1,090 s each on 16 vCPUs (AMD EPYC, Intel Xeon).", "r²SCAN optical spectrum in VASP, 4 runs (100 to 103 atoms): 948 to 1,807 s each on 16 vCPUs (AMD EPYC, Intel Xeon)."]}